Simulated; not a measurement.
{"formula": "Ni2Si", "space_group": "Pnma", "property": "the elastic constants, and the bulk, shear and Young's moduli", "method": {"name": "small strains, starting from the crystal as relaxed in LAK", "program": "VASP 6.6.1", "run_in": "LAK", "as_run": ["VASP strained the relaxed crystal, in LAK."], "by_quantity": ["bulk modulus: LAK, Hill's mean"], "in_general": "The cell is strained slightly along each independent direction, its atoms are relaxed, and the elastic constants are read from the stresses, in the ground state's own method and magnetic order. The moduli are Hill's means for a dense polycrystal at 0 K. They say how a perfect crystal gives at first, and nothing of when it yields or breaks. Our DFT code, VASP or ABINIT gives the forces and stresses, and our own scripts fit the constants to them. Outside our DFT code they also relax the atoms, and they correct VASP's stress for its cutoff."}, "notes": ["VASP strained the relaxed crystal, in LAK."], "values": {"bulk_modulus_in_GPa": 188, "shear_modulus_in_GPa": 65, "Young's_modulus_in_GPa": 174}, "structure": {"cell": {"a": 5.039, "b": 3.724, "c": 7.081}, "sites": [["Ni", "4c", 0.0427, 0.25, 0.2011], ["Ni", "4c", 0.1669, 0.25, 0.5592], ["Si", "4c", 0.215, 0.25, 0.8828]], "relaxed_in": "LAK", "starting_structure": "a measured one from the Crystallography Open Database"}, "notes_on_the_results": {"notes": ["Elastic constants in GPa (atoms relaxed under strains of about 2%, x along a and y in the plane of a and b): C₁₁ = 184, C₁₂ = 154, C₁₃ = 152, C₂₂ = 365, C₂₃ = 156, C₃₃ = 329, C₄₄ = 61.9, C₅₅ = 54.0, C₆₆ = 91.0.", "A polycrystal, by Hill's mean: bulk modulus 188 GPa, shear modulus 64.8 GPa, Young's modulus 174 GPa, Poisson's ratio 0.35."]}, "run_times": {"this_calculation": ["The learned potential PET-OMat, finite-difference Hessian to precondition DFT's relaxation, 6 runs (12 atoms): 8 to 10 s each on 4 vCPUs (AMD EPYC), summing to 51 s.", "VASP, LAK relaxation in a fixed cell for the elastic constants, 6 runs (12 atoms, 1,536 k-points): from 1.7 h to 3.0 h (both of those: 13 steps) on 32 vCPUs, summing to 15 h.", "Together these used 468 vCPU-hours."]}}